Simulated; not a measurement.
{"formula": "MgCd3S4", "space_group": "P-43m", "property": "point defect", "of": {"defect": "S on Cd's site"}, "method": {"name": "r²SCAN+rVV10 supercell at one k-point, searched from several starting structures in PBEsol, corrected for its size, and set against HSE06's band edges", "program": "VASP 6.6.1, with our DFT code for the band edges and the permittivity, and pydefect 0.10.1 for the correction", "known_error": "This sort of defect wasn't checked systematically, but donors' levels deeper than 0.1 eV were 0.4 eV from measured ones on average, and anion vacancies' 0.6 eV; formation energies were 0.5 eV off for Schottky and Frenkel pairs, nearly all in halides, and a like calculation of neutral oxygen vacancies was 0.8 eV off."}, "notes": ["Charges from +4 to −2 were calculated, in a supercell of 48 atoms whose images lie 10.0 Å apart. There, at one mean-value k-point, away from Γ, VASP relaxed 25 defect structures with PBEsol, and then, with r²SCAN+rVV10, the best at each charge that the defect held. A relaxation stops, often at its first step in the second functional, once it is predicted to gain under 4 meV more in the first or 8 meV in the second, and that gain is counted. One that runs out of steps may have up to 50 meV left. The size correction (after Kumagai and Oba) uses a static permittivity of 8.1.", "The remaining notes are on the crystal's structure and ground state.", "The gap in r²SCAN+rVV10 is typically 20 to 30% too narrow, by our tests."], "caution": "Some of these results are doubtful; see the notes after them.", "structure": {"cell": {"a": 5.798}, "sites": [["Mg", "1a", 0, 0, 0], ["Cd", "3c", 0, 0.5, 0.5], ["S", "4e", 0.2435, 0.2435, 0.2435]], "relaxed_in": "r²SCAN+rVV10", "starting_structure": "a calculated one from the Alexandria database"}, "values": {"host_band_gap_eV": 2.7, "stable_charges": [2, 1, 0, -1, -2], "transition_levels": [{"charges": "+2/+1", "above_valence_band_eV": 0.24, "below_conduction_band_eV": 2.45}, {"charges": "+1/0", "above_valence_band_eV": 0.93, "below_conduction_band_eV": 1.77}, {"charges": "0/-1", "above_valence_band_eV": 1.81, "below_conduction_band_eV": 0.88}, {"charges": "-1/-2", "above_valence_band_eV": 2.23, "below_conduction_band_eV": 0.47}], "formation_energy_with_fermi_level_at_valence_band_top_eV": {"+3": 1.38, "+2": 1.06, "+1": 1.3, "0": 2.23, "-1": 4.04, "-2": 6.27}, "formation_energy_with_fermi_level_in_mid_gap_eV": 2.23, "growth_for_these_energies": {"favours_the_defect": "most", "chemical_potentials_from_elements_at_0_K_eV": {"S": -0.01, "Cd": -1.56}, "in_equilibrium_with": ["the phases into which the crystal would decompose, in its place", "solid CdS from the Materials Project", "solid MgS from the Materials Project", "solid MgS₂ (structure by analogy)"]}, "opposite_growth": {"chemical_potentials_from_elements_at_0_K_eV": {"S": -1.57, "Cd": 0.0}, "in_equilibrium_with": ["the phases into which the crystal would decompose, in its place", "elemental Cd", "solid CdS from the Materials Project"], "adds_to_formation_energy_eV": 3.11}, "unpaired_electrons": {"+2": 0, "+1": 1, "0": 0, "-1": 1, "-2": 0}, "capture_of_a_carrier": {"charge_before": 1, "captures": "electron", "zero_phonon_line_eV": 1.77, "relaxation_energy_eV": 0.62, "mean_phonon_energy_meV": 25, "huang_rhys_factor": null, "classical_barrier_to_nonradiative_capture_eV": 0.54, "emission_peak_if_radiative_eV": 1.15, "emission_width_at_300_K_eV": 0.44}}, "ground_state": {"method": "r²SCAN+rVV10", "program": "our DFT code", "energy_above_hull_meV_per_atom": 17, "magnetic_order": "none"}, "notes_on_the_results": {"notes": ["Aligned by the mean electrostatic potential, HSE06's valence-band top lies 0.38 eV below r²SCAN+rVV10's, and its conduction-band bottom 0.22 eV above r²SCAN+rVV10's, whose gap is 2.09 eV with the supercell's settings. Unless it is said below, a deep level stays put while those edges move, so its depth changes by that edge's shift.", "At a charge of +2, it has 3 S at 2.14 to 2.33 Å, where Cd had 4 S at 2.53 Å (of which 1 S is now 2.80 Å away). At a charge of +1, with one unpaired electron and 83% of the atoms' spin on three S, it has 2 S at 2.13 Å, where Cd had 4 S at 2.53 Å (of which 2 S are now 2.85 to 2.92 Å away), and lies 0.5 Å off the site. At a charge of 0, it has 3 S at 2.23 to 2.44 Å, where Cd had 4 S at 2.53 Å (of which 1 S is now 3.33 Å away), and lies 0.9 Å off the site. At a charge of −1, with one unpaired electron and 54% of the atoms' spin on one S, it has 1 S at 2.09 Å, where Cd had 4 S at 2.53 Å (of which 3 S are now 2.91 to 3.53 Å away), and lies 1.3 Å off the site. At a charge of −2, it has 1 S at 2.14 Å, 1 Mg at 2.55 Å and 1 Cd at 2.58 Å, where Cd had 4 S at 2.53 Å (of which 3 S are now 3.08 to 3.71 Å away), and lies 1.9 Å off the site, and one S atom has moved 1.2 Å away from the defect's site.", "These energies put the crystal 17 meV per atom above its competing phases of other formulas, which is within the functional's error, so it is taken as level with them, which narrows the chemical potentials' range or fixes them.", "At a charge of +1 the defect can capture an electron from the conduction-band bottom, which frees 1.77 eV. The atoms then move, by 9.7 amu^½ Å in mass-weighted distance, and give 0.62 eV to phonons, so the emission peaks at 1.15 eV. Of that relaxation, 0.14 eV is the correction for the cell's size, mostly for the ions' polarisation beyond it. The motion and its forces are only those within the cell. By the forces that set off that motion, the phonons' mean energy is 25 meV, and so the Huang–Rhys factor is 25. That makes the band 0.29 eV wide at half its height in the cold, and 0.44 eV at 300 K. The two states' parabolas cross 0.54 eV up, which is the classical barrier to capture without light. Any error in HSE06's gap passes into these energies. Stiff modes rule the phonons' mean energy, and far softer ones the atoms' motion, so that Huang–Rhys factor can't be trusted. In our tests in GaN, this method's emission peaks were 0.15 to 0.9 eV too low.", "That near the valence-band top, and at so high a charge, (+2/+1) may not lie in the gap at all, given the error of the correction for the cell's size.", "With the Fermi level at the valence-band top, the formation energy is 2.43 eV at a charge of +4. By these runs that charge is never stable, and in a larger cell the defect may not keep it.", "At a charge of +3, where it isn't stable, the last carriers may be the band's own, which only so small a cell holds near the defect. The size correction reaches 1.9 eV, so the energy at a charge of +3 is less sure. The level (+2/+1) lies inside r²SCAN's own valence band, and would leave the gap if it moved with that edge to HSE06's. Only the nearest neighbours are listed, so longer bonds may be left out. HSE06 often makes so wide a gap too narrow, by a few tenths of an eV or, in the widest, by over 2 eV, so levels may lie further from one edge or both than is given, and one just inside the true gap may be missed. The edges' error also passes into the formation energies of charged states, and of those with a shallow or localised carrier."]}, "run_times": {"this_property": ["Our DFT code, r²SCAN single point, 2 runs (8 atoms): 6 s (54 k-points) and 8 s (256 k-points) on 4 vCPUs (AMD EPYC).", "Our DFT code, r²SCAN single point with band energies, 3 runs (8 atoms): from 7 s (54 k-points, bands at 2 k-points) to 9 s (54 k-points, bands at 19 k-points) on 4 vCPUs (AMD EPYC), summing to 24 s.", "Our DFT code, HSE06 single point (8 atoms, 54 k-points): 14 s on 16 vCPUs (AMD EPYC).", "Our DFT code, r²SCAN DFPT Γ-point phonons, permittivity and Born charges with their ground state (8 atoms, 5×5×5 k-mesh, further k-points of its own for the field's response): 25 s on 16 vCPUs (AMD EPYC).", "pydefect, finite-size charge corrections, 27 runs: 1 to 3 s each on 4 vCPUs (AMD EPYC), summing to 57 s.", "Its runs, timed or not, include those on the perfect crystal, and any on an element, but not those behind its hull of competing phases."]}}